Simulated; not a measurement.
{"formula": "Cu2ZnSiS4", "space_group": "Pmn2_1", "property": "relaxed structure and ground state", "method": {"name": "PBE0", "program": "dft", "in_general": "The crystal is relaxed with density functional theory in a plane-wave PAW code, using PBE0, a hybrid functional with a quarter of exact exchange, with spin. DFT starts from a learned potential's guess (PET-MAD or PET-OMat) where that lies near the starting structure, and from the starting structure too where the guess goes far. A few collinear magnetic orders are tried wherever a moment survives, and the relaxation keeps the starting symmetry unless such an order lowers it. All this is at 0 K, for perfectly ordered crystals, without zero-point energy, spin–orbit coupling, a Hubbard U or long-range dispersion forces. Here r²SCAN relaxes each crystal first and searches its magnetic orders. PBE0 then relaxes it again on a coarser k-mesh, and its energy is corrected to the usual mesh by the change that r²SCAN shows between the two. In HSE06, where we tested it, that leaves an error of about 2 meV per atom in an insulator, and up to 20 in a metal. Where both functionals give a crystal no moments and a gap of over 0.15 eV, and r²SCAN shows that the coarser mesh displaces its structure, that is corrected in the same way.", "caveats": ["PBE0 is meant for wide gaps. In our tests, those that it put under 5 eV were 0.5 eV too wide on average, though ZnO's and AgCl's were a little too narrow."]}, "structure": {"cell": {"a": 7.352, "b": 6.475, "c": 6.148}, "sites": [["Cu", "4b", 0.2476, 0.1723, 0], ["Zn", "2a", 0, 0.3497, 0.4902], ["Si", "2a", 0, 0.6705, 0.9898], ["S", "2a", 0, 0.3604, 0.8736], ["S", "2a", 0, 0.6788, 0.3378], ["S", "4b", 0.2357, 0.8319, 0.8744]], "relaxed_in": "PBE0", "starting_structure": "a measured one from the Crystallography Open Database", "before_relaxation": {"space_group": "Pmn2_1", "cell": {"a": 7.437, "b": 6.4, "c": 6.139}, "sites": [["Cu", "4b", 0.2474, 0.1743, 0], ["Zn", "2a", 0, 0.3475, 0.496], ["Si", "2a", 0, 0.6743, 0.9921], ["S", "2a", 0, 0.3611, 0.874], ["S", "2a", 0, 0.6784, 0.3411], ["S", "4b", 0.2373, 0.8276, 0.8783]]}}, "values": {"volume_Å3_per_atom": 18.29, "density_g_per_cm3": 3.96, "formation_energy_eV_per_atom": -0.711, "band_gap_eV": 3.35, "least_direct_gap_eV": 3.35, "magnetic_order": "none"}, "measured": ["Measured at an unlisted temperature: a = 7.437 Å, b = 6.400 Å and c = 6.139 Å (Rosmus and Aitken, Acta Crystallographica E, 2011; COD 2229829). The relaxed volume is 0.2% larger. In the measured cell, the relaxed fractional coordinates put every atom within 0.04 Å of its measured place."], "notes_on_the_results": {"notes": ["Relaxed Cu₂ZnSiS₄: space group Pmn2_1, 16 atoms in the primitive cell, 18.29 Å³ per atom, 3.96 g/cm³", "Neighbours: Cu has 4 S (1 at 2.31, 2 at 2.32 and 1 at 2.34 Å) [CuS₄ tetrahedron, angles 105 to 113°]. Zn has 4 S (1 at 2.33, 1 at 2.36 and 2 at 2.38 Å) [ZnS₄ tetrahedron]. Si has 4 S (1 at 2.13 and 3 at 2.14 Å) [SiS₄ tetrahedron]. S1 has 1 Si at 2.13 Å, 2 Cu at 2.32 Å and 1 Zn at 2.36 Å. S2 has 1 Si at 2.14 Å, 2 Cu at 2.32 Å and 1 Zn at 2.33 Å. S3 has 1 Si at 2.14 Å, 2 Cu at 2.31 and 2.34 Å and 1 Zn at 2.38 Å. The shortest Cu–Zn distance is 3.61 Å, Cu–Cu 3.64 Å, Zn–Si 3.68 Å and Cu–Si 3.68 Å.", "Formation energy: −0.711 eV per atom, from fcc Cu (space group Fm-3m), hcp Zn (space group P6_3/mmc), Si (space group Fd-3m) and orthorhombic S₈ (space group Fddd).", "Magnetism: no moments.", "r²SCAN had relaxed the crystal to 17.91 Å³ per atom.", "Band gap (PBE0): 3.35 eV, direct, at Γ. On this structure r²SCAN's gap is 1.75 eV, and direct. PBE0 is meant for wide gaps. In our tests, those that it put under 5 eV were 0.5 eV too wide on average, though ZnO's and AgCl's were a little too narrow."]}, "run_times": {"this_calculation": ["r²SCAN single point, 4 runs (16 atoms): from 7 s (3×3×3 k-mesh) to 30 s (36 k-points, spin-polarised) on 4 vCPUs (AMD EPYC), summing to 77 s.", "r²SCAN relaxation (16 atoms, 36 k-points, 4 steps): 11 s on 4 vCPUs (AMD EPYC).", "PBE0 relaxation (16 atoms, 3×3×3 k-mesh, 5 steps): 93 s on 16 vCPUs (AMD EPYC).", "r²SCAN single point with band energies (16 atoms, 36 k-points, bands at 72 k-points): 21 s on 16 vCPUs (Intel Xeon).", "r²SCAN single point with band energies (16 atoms, 36 k-points, bands at 4 k-points): 9 s on 4 vCPUs (AMD EPYC).", "PBE0 single point with band energies (16 atoms, 36 k-points, bands at 1 k-point): 44 s on 16 vCPUs (AMD EPYC).", "Together these used 49 vCPU-minutes."]}}